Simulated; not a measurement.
{"formula": "SiC", "space_group": "P6_3mc", "property": "quasiparticle band gap", "method": {"name": "G₀W₀ from r²SCAN, without phonons or spin–orbit coupling", "program": "dft", "known_error": "In our tests on 44 semiconductors without heavy atoms, none an oxide, G₀W₀ from r²SCAN missed the measured band gap by 0.15 eV on average, and was more often too wide."}, "notes": ["Those differ slightly, which adds to the error of any difference between the runs, and can by itself fail a check.", "The DFT code gives the quasiparticle levels, and our own scripts extrapolate them in plane waves and k-points and interpolate them onto a denser mesh of k-points."], "caution": "The crystal's structure or ground state is in some doubt; see the notes after the results.", "values": {"band_gap_eV": 3.22, "gap_type": "indirect", "valence_top_at": "Γ", "conduction_bottom_at": "M", "least_direct_gap_eV": 4.45, "least_direct_gap_at": "M", "numerical_error_eV": 0.08, "quasiparticle_weight_at_valence_top": 0.8, "quasiparticle_weight_at_conduction_bottom": 0.83, "gap_between_the_same_states_in_r²SCAN_eV": 2.34, "gap_between_the_same_states_with_bare_exchange_eV": 9.0}, "measured": ["Measured on SiC (α (mainly 6H), P63mc): band gap 2.86 eV (298 K).", "Measured on SiC (6H, P63mc): band gap 2.9 eV (300 K, indirect).", "Measured on SiC (phase not stated): band gap 2.3 eV (298 K, one of two polymorphs).", "Measured on SiC (3C, F-43m): smallest direct gap 5.8 eV (X5v-X1c critical point transition, assigned with band calculation, reflectivity).", "Measured on SiC (cubic, F-43m): smallest direct gap 6.0 eV (300 K).", "Measured on SiC (3C, F-43m): smallest direct gap 6.0 eV (298 K)."], "structure": {"cell": {"a": 3.078, "c": 40.289}, "sites": [["Si", "2a", 0, 0, 0], ["Si", "2a", 0, 0, 0.125], ["Si", "2a", 0, 0, 0.2501], ["Si", "2b", "1/3", "2/3", 0.0625], ["Si", "2b", "1/3", "2/3", 0.3125], ["Si", "2b", "1/3", "2/3", 0.4376], ["Si", "2b", "1/3", "2/3", 0.6876], ["Si", "2b", "1/3", "2/3", 0.8751], ["C", "2a", 0, 0, 0.0469], ["C", "2a", 0, 0, 0.1719], ["C", "2a", 0, 0, 0.297], ["C", "2b", "1/3", "2/3", 0.1095], ["C", "2b", "1/3", "2/3", 0.3594], ["C", "2b", "1/3", "2/3", 0.4844], ["C", "2b", "1/3", "2/3", 0.7346], ["C", "2b", "1/3", "2/3", 0.9221]], "relaxed_in": "r²SCAN", "starting_structure": "a calculated one from the Materials Project"}, "ground_state": {"method": "r²SCAN", "program": "dft", "energy_above_hull_meV_per_atom": 0, "band_gap_eV": 2.34, "magnetic_order": "none"}, "notes_on_the_results": {"notes": ["On 25 k-points, with the screening and the empty bands cut off at 100 eV, G₀W₀'s gap is an unconverged 2.83 eV. Extrapolating the mesh, from 16 and 25 points, changes that by +0.03 eV. Extrapolating the basis, by runs with harder PAW files and cutoffs of up to 260 eV on a coarser mesh, and by a remainder that is fitted to higher cutoffs in small cells, changes it by +0.36 eV. The numerical error is about ±0.08 eV, mostly from the basis.", "The remaining notes are on the crystal's structure and ground state.", "One structure of this formula that might lie lower, SiC (a second form in space group R3m, with 98 atoms in its primitive cell), went uncalculated, so the energy above the hull may be too low."]}, "run_times": {"this_property": ["G₀W₀@r²SCAN quasiparticle energies with their ground state, 2 runs (32 atoms, 815 bands, 100 eV screening cutoff): 88 s (9 k-points) and 2.3 min (16 k-points) on 4 vCPUs (AMD EPYC).", "G₀W₀@r²SCAN quasiparticle energies with their ground state (32 atoms, 25 k-points, 815 bands, 100 eV screening cutoff): 67 s on 16 vCPUs (AMD EPYC).", "G₀W₀@r²SCAN quasiparticle energies with their ground state (32 atoms, 9 k-points, 872 bands, 105 eV screening cutoff): 7.6 min on 4 vCPUs (AMD EPYC).", "G₀W₀@r²SCAN quasiparticle energies with their ground state (32 atoms, 9 k-points, 1,655 bands, 165 eV screening cutoff): 9.9 min on 16 vCPUs (AMD EPYC).", "G₀W₀@r²SCAN quasiparticle energies with their ground state (32 atoms, 9 k-points, 3,212 bands, 260 eV screening cutoff): 24 min on 60 vCPUs (Intel Xeon).", "r²SCAN single point with band energies (32 atoms, 64 k-points, bands at 8 k-points): 19 s on 4 vCPUs (AMD EPYC).", "Together these used 27 vCPU-hours."]}}